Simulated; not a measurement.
{"formula": "SbSBr", "space_group": "Pnma", "property": "relaxed structure and formation energy", "method": {"name": "r²SCAN+rVV10", "program": "our DFT code", "known_error": "On crystals of molecules or chains in our tests, it missed measured formation enthalpies by 0.07 eV per atom and volumes by 3% on average. Its competing phases and elements may have used any of our builds. Put on one zero, their energies agreed within 0.13 meV per atom in nine of ten, but about one magnetic run in fifty ended in another state."}, "notes": ["The values with spin–orbit coupling rest on a further run, with no atom moved. All the others leave it out. In our tests on six compounds, our DFT code and VASP differed by 0.01 eV per atom on average in the coupling's effect on the formation energy.", "The hull is built from a list of measured and predicted phases of these elements, in the same method. Most of those were relaxed by a learned potential and then loosely by DFT, which in a few left the potential's cell as it was.", "The gap in r²SCAN+rVV10 is typically 20 to 30% too narrow, by our tests."], "structure": {"cell": {"a": 8.332, "b": 3.948, "c": 9.774}, "sites": [["Sb", "4c", 0.1199, 0.25, 0.1331], ["S", "4c", 0.339, 0.25, 0.4531], ["Br", "4c", 0.013, 0.25, 0.6762]], "relaxed_in": "r²SCAN+rVV10", "before_relaxation": {"source": "a calculated one from the Materials Project", "space_group": "Pna2_1", "cell": {"a": 8.781, "b": 10.221, "c": 4.014}, "sites": [["Sb", "4a", 0.1075, 0.1303, 0], ["S", "4a", 0.1574, 0.9579, 0.4915], ["Br", "4a", 0.0129, 0.6876, 0.9873]]}}, "values": {"formation_energy_eV_per_atom": -0.518, "energy_above_hull_meV_per_atom": 0, "cohesive_energy_eV_per_atom": 2.97, "band_gap_eV": 1.96, "gap_is_direct": false, "least_direct_gap_eV": 2.11, "density_g_per_cm3": 4.83, "volume_Å3_per_atom": 26.79, "magnetic_order": "none", "formation_energy_with_spin_orbit_eV_per_atom": -0.507, "band_gap_with_spin_orbit_eV": 1.88, "least_direct_gap_with_spin_orbit_eV": 2.01, "dimensions_of_bonding": 1, "is_polar": false, "nearest_neighbours_Å": {"Sb–S": 2.49, "Sb–Br": 2.93}, "neighbours": {"Sb": "3 S (1 at 2.49 and 2 at 2.67 Å) and 2 Br at 2.93 Å", "S": "3 Sb (1 at 2.49 and 2 at 2.67 Å)", "Br": "2 Sb at 2.93 Å (85° apart)"}, "shortest_distances_of_other_pairs_Å": {"Sb–Sb": 3.83}, "lowest_mixture_of_other_formulas": [{"formula": "Sb2S3", "space_group": "Pnma", "share_of_atoms": 0.556, "formation_energy_eV_per_atom": -0.319, "structure_is_from": "the Materials Project"}, {"formula": "SbBr3", "space_group": "Pnma", "share_of_atoms": 0.444, "formation_energy_eV_per_atom": -0.663, "structure_is_from": "the Materials Project"}], "energy_above_that_mixture_meV_per_atom": -46}, "measured": ["Measured at an unlisted temperature: a = 8.178 Å, b = 3.934 Å and c = 9.700 Å (Inushima, Journal of Physics and Chemistry of Solids 60, 587, 1999; COD 1521208). The relaxed volume is 3.0% larger. In the measured cell, the relaxed fractional coordinates put every atom within 0.03 Å of its measured place.", "The measured band gap is 2.2 eV, an indirect gap, at an unstated temperature, taken here to be of the form with space group Pnma (quoted by Butler et al., arXiv:1412.6929, 2014).", "A measured gap includes the effects of vibrations and of spin–orbit coupling, which usually narrow it, and an optical one is lower again by the exciton's binding. Where the gap is indirect, a value that isn't said to be direct or indirect may be the lowest direct gap.", "Measured: band gap 2.22 eV (SbSI type).", "Measured: band gap 2.2 eV.", "Measured: band gap 2.2 eV (single crystal, photoconductivity spectrum).", "Measured: density 4.94 g/cm³ (298 K, X-ray).", "Measured: optical gap 2.2 eV (approximate, light absorption).", "Measured: optical gap 2.22 eV (optical absorption).", "Measured: volume 26.75 Å³/atom (diffraction).", "Measured: volume 26.01 Å³/atom (diffraction).", "Measured: volume 26.18 Å³/atom (diffraction)."], "notes_on_the_results": {"notes": ["DFT reaches this structure both by itself and after a learned potential has taken the relaxation's first steps. No distortion of lower symmetry was looked for, except any that an order of spins or orbitals brings, so the crystal may be unstable against one.", "The crystal's relaxation began in space group Pna2_1 with 12 atoms in the primitive cell, and ended within 0.03 Å of the higher symmetry of space group Pnma.", "Through its 3 S and 2 Br, Sb shares edges with 4 Sb.", "The strongest bonds, judged by their lengths, form chains, and the shortest contact between those is S–Br at 3.48 Å.", "The formation energy is relative to rhombohedral Sb, orthorhombic S₈ and solid Br₂.", "No other structure of this formula was found to lie lower.", "No moments survive from a start with parallel spins.", "The band gap is indirect, from a point near k = (0, 0.22, 0) to a point near k = (0.25, 0, 0.33). The least direct gap lies at a point near k = (0.21, 0, 0.37). Here k is in the reciprocal axes of the conventional cell."]}, "run_times": {"relaxation_and_ground_state": ["The learned potential PET-MAD, first guess at the structure, which DFT may not use (12 atoms): 10 s on 4 vCPUs (AMD EPYC).", "Our DFT code, r²SCAN+rVV10 single point, 3 runs (12 atoms): from 8 s (20 k-points) to 43 s (36 k-points, spin-polarised) on 4 vCPUs (AMD EPYC), summing to 90 s.", "Our DFT code, r²SCAN+rVV10 relaxation, 2 runs (12 atoms): 10 s (126 k-points, 2 steps) and 16 s (36 k-points, 10 steps) on 16 vCPUs (AMD EPYC).", "Our DFT code, r²SCAN+rVV10 relaxation, 2 runs (12 atoms): 18 s (16 k-points, 7 steps) and 64 s (20 k-points, 8 steps) on 4 vCPUs (AMD EPYC).", "Our DFT code, r²SCAN+rVV10 single point with band energies, 2 runs (12 atoms, 36 k-points): 9 s (bands at 69 k-points) and 9 s (bands at 33 k-points) on 16 vCPUs (AMD EPYC).", "Our DFT code, r²SCAN+rVV10 single point with band energies (12 atoms, 36 k-points, bands at 7 k-points): 9 s on 4 vCPUs (AMD EPYC).", "Our DFT code, r²SCAN+rVV10+SOC single point with band energies (12 atoms, 20 k-points, bands at 15 k-points): 26 s on 16 vCPUs (Intel Xeon).", "Together these used 31 vCPU-minutes."]}}